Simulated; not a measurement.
{"property": "charge levels of a point defect", "host": "wurtzite GaN", "formula": "GaN", "space_group": "P6_3mc", "defect": "Mg on a site of Ga", "symbol": "Mg_Ga", "method": "The defects' values and the gaps are calculated by DFT, and not measured. The main ones are the hybrid HSE06's, with r²SCAN's beside them where those were obtained. The program is the DFT code, a plane-wave PAW code, at 420 eV, with one mean-value k-point in each supercell. In every functional the cell is held at r²SCAN's lattice, and the host's sites and the distances between them are r²SCAN's. At each charge r²SCAN relaxed many starts in the small cell (sites, bonds made or broken, spins and random moves), and the best of those in the main cell. HSE06 then relaxed the best few at the charges that might be stable, with further starts where a carrier might settle on one atom. Charged cells have Kumagai and Oba's correction (Phys. Rev. B 89, 195205), by our own code, with the static permittivity. Band edges are the perfect crystal's in the same functional, a hybrid's from a coarse mesh plus r²SCAN's change to a fine one, and they aren't shifted to the measured gap. As a check of the size, r²SCAN's lowest structures were relaxed again in the large cell. There is no spin–orbit coupling, dispersion term or vibrational energy. Each run's spin is collinear and fixed. Open shells with no net spin were tried only on dangling bonds in a covalent crystal, or where some moments had turned over by themselves. Holes on separate anions were mostly tried only with parallel spins, so their net spin is undecided.", "known_error": "Against 60 measured levels of pairs, most of them in Si and none a deep one in an oxide, this method's HSE06 missed by 0.09 eV on average and by at most 0.42, so close levels or spins may be in the wrong order, and 14 of the 60 came out metastable or at or beyond a band's edge. Against 18 measured binding energies HSE06 missed by 0.21 eV on average and by at most 0.74, nearly always binding too strongly. Other functionals' values weren't checked against measurements. Levels in wide-gap oxides and nitrides are probably less sure, since they move with the share of exact exchange. The large cell moved about 95% of r²SCAN's levels and bindings by 0.09 eV or less, though it tends to move a layered host's further. Searching 61 defects again, with three times the random moves, found a lower state in HSE06 for 5 of them, by 0.2 to 0.5 eV, and at 7 of 183 stable charges.", "definitions": "Each charge has the lowest sites, shape and spin that were found for it, so a level may join states on unlike sites. Levels are thermodynamic. Stable charges, structures and unlabelled values are HSE06's. A level at or just beyond an edge is of a localised state, and may lie inside the real gap, above all where HSE06's is too narrow. Another functional's values are for the same charges, from its own valence band, and may lie outside its own gap. They're left out where no such state was obtained in it, or its lowest isn't counted. A state isn't counted if a carrier has over 30% of its weight spread on the far half of the atoms, so shallow, hydrogen-like levels are missing, and such a donor or acceptor shows as charged across the gap. Nor is one in which the host breaks down at an extreme charge, by joining its anions with more holes than the parts bring or by further atoms leaving their sites, though most that have a milder charge's shape do count, as do most pairs with v_O at +2. Such states weren't searched in full. A state's energy is its cell's less the perfect cell's, with its electrons exchanged at the valence band's top and no reservoir for its atoms. Its nearest atoms are in Å from its middle. An atom's moment is the spin in its share of the cell, which can be a neighbour's dangling bond's. A small v is a vacancy.", "notes_with_values_in_HSE06_unless_they_name_another_method": [], "band_gap_eV": {"HSE06": 3.2, "r2SCAN": 2.35}, "stable_charges_in_HSE06": [0, -1], "charge_transition_levels": [{"transition": "(0/-1)", "above_valence_band_eV": {"HSE06": 0.13}, "below_conduction_band_in_HSE06_eV": 3.07}], "states": [{"method": "HSE06", "charge": 0, "stable_for_fermi_levels_eV": [0.0, 0.13], "net_spin_μB": 1, "structure": "One Mg lies on a 4-fold site of Ga, with 4 N at 2.02 to 2.15 Å. Its largest moments, in μB, are 0.40 on N.", "energy_eV": {"HSE06": 1861.305}, "of_which_Kumagai_Oba_correction_eV": 0, "nearest_atoms": ["Mg 0.00 0.00 0.00", "N 0.00 1.93 -0.59", "N 1.67 -0.96 -0.59", "N -1.67 -0.96 -0.59", "N 0.00 0.00 2.15"]}, {"method": "HSE06", "charge": -1, "stable_for_fermi_levels_eV": [0.13, 3.2], "net_spin_μB": 0, "structure": "One Mg lies on a 4-fold site of Ga, with 4 N at 2.04 to 2.05 Å.", "energy_eV": {"HSE06": 1861.436}, "of_which_Kumagai_Oba_correction_eV": 0.199, "nearest_atoms": ["Mg 0.00 0.00 0.00", "N -1.67 -0.96 -0.65", "N 0.00 1.93 -0.65", "N 1.67 -0.96 -0.65", "N 0.00 0.00 2.05"]}], "search": {"charges_tried": [-3, -2, -1, 0, 1], "r2SCAN_relaxations_in_the_small_cell": 195, "r2SCAN_relaxations_in_the_main_cell": 5, "HSE06_relaxations": 9}, "host_crystal": {"lattice": "relaxed in r²SCAN", "primitive_cell_Å": ["3.1830 0.0000 0.0000", "-1.5915 2.7566 0.0000", "0.0000 0.0000 5.1833"], "atoms_Å": ["Ga 0.0000 1.8377 0.0001", "Ga 1.5915 0.9189 2.5917", "N 0.0000 1.8377 1.9530", "N 1.5915 0.9189 4.5447"], "static_permittivity_in_r2SCAN_xx_yy_zz": [9.6, 9.6, 10.6], "supercells": {"small": {"atoms": 72, "nearest_image_Å": 9.9}, "main": {"atoms": 156, "nearest_image_Å": 12.6, "matrix": [[3, -1, 1], [-2, -3, 2], [1, -2, -2]], "k_point": [0.23, 0.27, 0.25]}, "large": {"atoms": 312, "nearest_image_Å": 16.4}}}, "run_times": ["search of many r²SCAN relaxations, four at a time, in the small cell, 5 runs (72 atoms): 382 to 1,051 s each on 16 vCPUs (AMD EPYC).", "r²SCAN relaxation, in the main cell, 6 runs: 49 to 140 s each on 8 vCPUs (AMD EPYC).", "HSE06 band edges, in the primitive cell (4 atoms): 11 s on 32 vCPUs (AMD EPYC).", "r²SCAN band edges, in the primitive cell, 2 runs (4 atoms): 6 to 9 s each on 32 vCPUs (AMD EPYC).", "HSE06 relaxation, in the main cell, 10 runs: 6 to 40 s each on one H100.", "r²SCAN relaxation, in the large cell: 58 s on 32 vCPUs (AMD EPYC).", "r²SCAN relaxation, in the large cell: 5 s on one H100."]}